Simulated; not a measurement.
{"formula": "CsErSe2", "space_group": "R-3m", "property": "orbital make-up of the electronic states", "method": {"name": "r²SCAN+rVV10, with Löwdin's projections of the states", "program": "our DFT code", "known_error": "In our tests on 61 crystals, our DFT code and VASP agreed within 0.05 eV on a centre and 1 point on a share nine times in ten, but another choice of orbitals often changes a share by 10 to 60% of itself, and typically moves a centre by 0.1 eV, or by 0.3 for an early metal's d and 0.7 for a metal's p."}, "notes": ["Our DFT code projects the states on free atoms' orbitals, made orthogonal by Löwdin's method, and our own script averages over energy, so counts and shares are approximate.", "A shell's centre is the mean energy of the middle 80% of its filled states, over all its element's atoms, and its marks are the means around their 10% and 90% points. Its count includes its share of the bonds, so a formally empty shell has one too.", "Energies are from the valence-band top, and states are counted down to −17 eV. A shell may have gaps between its marks, so its centre is a mean and needn't be a level. Weight in a distant band can pull a mark far out, and the centre too.", "The shares of the highest filled and the lowest empty state are means over any states that are degenerate with them. Those within 0.3 eV can differ, since a flatter band nearby can outweigh that state.", "The rest of the states lies in shells that aren't named, such as most elements' outer s, or in no orbital, as between the atoms. Most metals' empty p shells aren't projected on, so their neighbours' counts and shares take in part of that weight.", "The empty d shell of Cs isn't projected on, so the other atoms' shares take in part of that weight.", "The d shell of Er is wide enough to take in part of the neighbours' states, so its weight in the filled states can be too high.", "These states are calculated without spin–orbit coupling, which would split Cs 5p and Se 4p.", "The remaining notes are on the crystal's structure and ground state.", "Er is calculated as trivalent, with its 4f electrons held in the core, so their moment and levels are left out. Its PAW file is pslibrary's, regenerated with an added f projector that was set by agreement with VASP.", "The gap in r²SCAN+rVV10 is usually too narrow, but the 4f levels that are left out, above all Pr's and Tb's, can really lie inside a wide gap, and make the real one narrower still."], "structure": {"cell": {"a": 4.166, "c": 24.907}, "sites": [["Cs", "3a", 0, 0, 0], ["Er", "3b", 0, 0, 0.5], ["Se", "6c", 0, 0, 0.2284]], "relaxed_in": "r²SCAN+rVV10", "starting_structure": "a calculated one, made by putting other elements into a structure from the Materials Project or the Crystallography Open Database and relaxing it with the learned potential PET-OMat"}, "values": {"filled_shells": {"Cs 5p": {"electrons_per_atom": 6.0, "centre_eV": -8.41, "lower_mark_eV": -8.9, "upper_mark_eV": -8.1}, "Er 5d": {"electrons_per_atom": 1.8, "centre_eV": null, "lower_mark_eV": null, "upper_mark_eV": -1.1}, "Se 4p": {"electrons_per_atom": 4.9, "centre_eV": -1.58, "lower_mark_eV": -2.8, "upper_mark_eV": -0.6}}, "shares_within_0.3_eV_of_the_valence_band_top_percent": {"Se 4p": 95, "Er 5d": 3, "the rest": 3}, "shares_within_0.3_eV_of_the_conduction_band_bottom_percent": {"Er 5d": 60, "Se 4p": 6, "the rest": 34}, "shares_of_the_highest_filled_state_percent": {"Se 4p": 99, "the rest": 1}, "shares_of_the_lowest_empty_state_percent": {"Er 5d": 60, "Se 4p": 4, "the rest": 35}}, "ground_state": {"method": "r²SCAN+rVV10", "program": "our DFT code", "energy_above_hull_meV_per_atom": 0, "magnetic_order_without_4f_moments": "none"}, "notes_on_the_results": {"notes": ["Part of Er 5d lies far down, among the s bands, which pull its lower mark down to −11.4 eV, and can pull its centre too, which comes out at −2.82 eV, so neither is given as a value.", "The highest energy at which Cs 5p holds most of the states is −7.98 eV, and the next band begins 4.55 eV above that."]}, "run_times": {"this_property": ["Our DFT code, r²SCAN+rVV10 single point with density of states (4 atoms, 7×7×7 k-mesh, 16×16×16 k-mesh for the density of states): 8 s on 16 vCPUs (AMD EPYC)."]}}